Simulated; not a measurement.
{"formula": "CaFe3Ti4O12", "space_group": "Im-3", "property": "dielectric response", "method": {"name": "r²SCAN+U (U = 2.5 eV on Fe and 1.4 eV on Ti) finite displacements for the vibrations and the Born charges, by forces and Berry phases, and HSE06 perturbation theory for the electronic permittivity, at 0 K, in its magnetic order", "program": "dft", "known_error": "In our tests of this method on magnetic insulators in which HSE06 gave a value, most of them with a U, the electronic permittivity was typically 5% from the measured one (12 crystals, whose mean errors reached 10%), and the static one typically 7% (15, many measured at room temperature, whose mean errors reached 21%)."}, "notes": ["Perturbation theory here doesn't take r²SCAN with spin, so the electronic permittivity is HSE06's, on the same structure.", "The indices and the reflectance, at normal incidence, hold well below the gap and above the vibrations, and the polarisability is by Clausius and Mossotti's relation.", "Tensors have x along a and y in the plane of a and b, and a Born tensor is that of the atom at its site's listed position, with a row for each direction of the field.", "The listed frequencies are harmonic, at Γ and transverse, with each degenerate set given once, and a negative one is imaginary. Stability away from Γ wasn't calculated.", "The remaining notes are on the crystal's structure and ground state.", "The measured crystal that matches it was made under high pressure, and may be only metastable at normal pressure.", "In our tests on oxides, the gap in r²SCAN with a U missed measured ones by 0.5 eV on average, and was about as often too wide as too narrow.", "r²SCAN+U can choose the wrong magnetic order, or give one to a crystal that really has none."], "caution": "The crystal's structure or ground state is in some doubt; see the notes after the results.", "values": {"static_permittivity": null, "electronic_permittivity": 5.78, "ionic_permittivity": null, "refractive_index": 2.4, "principal_refractive_indices": [2.404, 2.404, 2.404], "birefringence": 0.0, "reflectance_below_the_gap": 0.17, "electronic_polarisability_Å3_per_formula_unit": 30.7, "static_permittivity_tensor": null, "electronic_permittivity_tensor": [[5.78, 0, 0], [0, 5.78, 0], [0, 0, 5.78]], "born_charges_e": [{"site": "Ca", "mean": 2.52}, {"site": "Fe", "mean": 2.33, "tensor": [[2.69, 0, 0], [0, 1.62, 0], [0, 0, 2.69]]}, {"site": "Ti", "mean": 6.66, "tensor": [[6.66, 0.42, -0.57], [-0.57, 6.66, 0.42], [0.42, -0.57, 6.66]]}, {"site": "O", "mean": -3.01, "tensor": [[-4.96, 0, 0], [0, -2.03, 0.12], [0, 0.33, -2.05]]}], "infrared_active_frequencies_cm-1": [-39, 109, 145, 182, 196, 249, 375, 411, 469, 498, 531], "permittivity_that_each_adds": null, "other_optical_frequencies_cm-1": [114, 163, 229, 265, 314, 416, 433, 460, 480, 527, 549, 748], "highest_polar_longitudinal_frequency_cm-1": 774}, "structure": {"cell": {"a": 7.48}, "sites": [["Ca", "2a", 0, 0, 0], ["Fe", "6b", 0, 0.5, 0.5], ["Ti", "8c", 0.25, 0.25, 0.25], ["O", "24g", 0, 0.1882, 0.2986]], "relaxed_in": "r²SCAN+U (U = 2.5 eV on Fe and 1.4 eV on Ti)", "starting_structure": "a measured one from the Crystallography Open Database"}, "ground_state": {"method": "r²SCAN+U", "program": "dft", "energy_above_hull_meV_per_atom": 29, "magnetic_order": "ferromagnetic", "kind_of_order_is_decided_in_this_method": false}, "notes_on_the_results": {"notes": ["The static permittivity is too unsure to count as a result. A vibration at Γ is imaginary, at 39i cm⁻¹, so in r²SCAN+U the crystal would distort, unless zero-point motion or heat holds it. The ions' response holds only at a minimum. Moving the atoms along the vibration at 39i cm⁻¹ would lower the space group to Imm2 or R3, or further, depending on how its components are combined. From the electrons and the real vibrations alone, the static permittivity would be 91.7.", "The lowest optical vibration's kinetic energy is 77% Fe and 18% O, and the highest one's 100% O.", "The structure's symmetry forbids piezoelectricity.", "For comparison, the crystal was relaxed again and calculated wholly in PBEsol, with a U of 3.5 eV on Fe. Its volume there is 1.3% smaller. That gives a mean electronic permittivity of 7.53 and no firm static one, with the lowest vibration at 56i cm⁻¹. That relaxation, and any run in PBEsol with phonons or Berry phases, count in this record's times, but not in its values.", "The remaining notes are on the crystal's structure and ground state.", "The magnetic order is undecided, since the lowest states are too close to rank with confidence.", "The gap depends on the order: in r²SCAN+U and on the same k-points, another state, with opposed spins and no net moment, has a gap that is 0.12 eV wider."]}, "run_times": {"this_property": ["r²SCAN+U finite-difference Γ-point phonons with their ground state (20 atoms, 5×5×5 k-mesh, spin-polarised): 5.2 min on 16 vCPUs (AMD EPYC).", "r²SCAN+U single point with Berry-phase polarisation (20 atoms, 5×5×5 k-mesh, spin-polarised): 74 s on 4 vCPUs (AMD EPYC).", "r²SCAN+U single point with Berry-phase polarisation, 8 runs (20 atoms, 5×5×5 k-mesh, spin-polarised): 58 s to 2.7 min each on 16 vCPUs (AMD EPYC), summing to 14 min.", "HSE06 single point (20 atoms, 3×3×3 k-mesh, spin-polarised): 50 s on 16 vCPUs (AMD EPYC).", "HSE06 DFPT permittivity and Born charges with their ground state (20 atoms, 3×3×3 k-mesh, 6×6×6 k-mesh for the field's response in a reduced basis, 2×2×2 k-mesh for the exact exchange in that response, spin-polarised): 15 min on 32 vCPUs (AMD EPYC).", "PBEsol+U single point, 5 runs (20 atoms, spin-polarised): from 6 s (3×3×3 k-mesh, light settings) to 23 s (6×6×6 k-mesh) on 4 vCPUs (AMD EPYC), summing to 54 s.", "PBEsol+U search for the lowest filling of the orbitals, 2 runs (20 atoms, 3×3×3 k-mesh, spin-polarised, light settings): 8 to 68 s each on 4 vCPUs (AMD EPYC).", "PBEsol+U relaxation (20 atoms, 4×4×4 k-mesh, spin-polarised, 5 steps): 18 s on 4 vCPUs (AMD EPYC).", "PBEsol+U single point with band energies, 2 runs (20 atoms, 6×6×6 k-mesh, spin-polarised): 17 s (bands at 4 k-points) and 24 s (bands at 23 k-points) on 4 vCPUs (AMD EPYC).", "PBEsol+U DFPT Γ-point phonons, permittivity and Born charges with their ground state (20 atoms, 5×5×5 k-mesh, 8×8×8 k-mesh for the field's response in a reduced basis, spin-polarised): 6.6 min on 16 vCPUs (AMD EPYC).", "Together these used 15 vCPU-hours."]}}